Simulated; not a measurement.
{"material": "amorphous SiO₂/largely crystalline HfO₂ with an oxide layer of Ho, at 3.6×10¹⁴ cations/cm²", "family": "thinner and thicker dipole layers between amorphous silica and largely crystalline hafnia", "design": {"dopant": "Ho", "codopant": null, "share": 50, "cations": 4}, "added_cations_1e14_per_cm2": {"Ho": 3.63}, "method": "Learned potentials made this structure. NEP89 quenched the two films, and PET-MAD relaxed them, and then, with every mass set to 25 u, melted the middle of the stack at 5000 K, held it at 3200 K for 4.5 ps, cooled it to 1400 K in 9 ps and then to 100 K, and relaxed it. r²SCAN in our DFT code at 500 eV (PAW, Γ point, dipole correction) then relaxed it for up to 12 steps, towards 0.12 eV/Å. Atoms tagged 0 stayed where the potentials put them, and those tagged 2 moved as one body. The undoped stacks' and crystalline oxides' values were calculated beforehand in our DFT code, with the same PAW files. A threshold shift is the vacuum step of a blank, which is the same stack with a layer of HfO₂, less this stack's. The learned potential is poor for open 4f shells, so it melted Y in place of Ho, and only the DFT relaxation tells the two apart. There Ho is trivalent, with its 4f electrons held in the core, so their levels are left out of the gap. The blank's layer has as many cations as this one. What HSE06 adds to the blank is taken from a blank with eight. No cell was tested for whether bonds still join the silica to the hafnia.", "check_against_measurements": "At this dose the method failed its check. With La, Al and Y, mean shifts from the blank were 0.165 V off, where predicting no shift gives 0.166, though the three came out in the measured order. From the stack with no layer, which wasn't the check's zero, they were 0.05 V off. The measured values were interpolated or scaled from other doses, and the other elements and quantities are unchecked at this one. No measured shift was compared for Ho.", "limits": "There is no silicon channel, gate metal or fixed charge, and the layer was put at the interface by hand. The potentials have no explicit long-range electrostatics. PET-MAD's energies favour large dipoles more than r²SCAN's do, so it probably exaggerates differences between layers. The slab's free faces can set its gap. The melt's height is fixed by an assumed volume for each oxide, which the added thickness mostly repeats.", "note": "This is one small glass. Its step scatters from glass to glass by 0.6 to 1.2 V, depending on the layer, so only the mean of many is a prediction. A state's shares are as our DFT code divides it among the atoms, and another division would give other shares.", "caution": "Some of these results are doubtful; see the notes after them.", "zero_of_the_shifts": "The blank only adds HfO₂ to HfO₂, which should shift nothing, yet its vacuum step lies 0.21 ± 0.05 V from that of the stack with no layer, for an unknown cause. So the zero of these shifts is unsure by about that much, and those from the blank were mostly more negative than the measured ones. This layer's mean shift is negative from the blank and positive from the stack with no layer, so the calculation doesn't show which way it moves a threshold.", "threshold_shift_of_all_cells_V": {"mean": -0.063, "standard_error": 0.062, "cells": 128, "mean_from_the_stack_with_no_layer": 0.15}, "r2SCAN": {"vacuum_step_hafnia_less_silica_eV": -2.314, "slab_gap_eV": 3.629, "highest_filled_state_shares": {"O": 0.95, "Si": 0.03, "Hf": 0.0, "Ho": 0.02}, "lowest_empty_state_shares": {"O": 0.41, "Si": 0.0, "Hf": 0.59, "Ho": 0.0}, "threshold_shift_V": -0.057, "largest_force_left_eV_per_angstrom": 0.112, "dopants": {"Ho": {"effective_coordination_number": 6.0, "oxygen_bond_angstrom": 2.296, "share_of_its_oxygens_on_Si": 0.55, "share_of_its_oxygens_on_Hf": 0.7}}, "Si_O_Si_bridges": 40, "oxygens_on_one_Si": 16, "O_O_bonds": 0}, "structure_from_the_learned_potentials": {"cell_angstrom": [10.5, 10.5, 28.0], "elements": "O O Si O Si Si Si O O O O Si O O O O O O O Si O Si O Si O Si Si O O Si O Si O O O O O Si O O Si O Si Si O O Si O O O O Si Si O O O Si O Si O O O O O O O O Si O Si Si O O O O O Hf O O Hf Hf Hf O O Hf O O O O O Hf O O Hf Hf Hf Hf O O O O O Hf O Hf O O O Hf O O O O O O O Hf Hf Hf Hf Hf O Hf Hf O O O O O O Hf O O Hf O O O Hf O O Hf O O O Ho O O O Ho O O Ho O Ho", "tags": "1010111001001001011010101001001001000011101110100000010011100111011000101121211111112112222112121211112112212112222211111121211111112111122111111111111111", "positions_angstrom": [[3.659, 1.193, 9.809], [4.858, 1.587, 7.498], [4.834, 6.615, 9.38], [4.294, 5.002, 6.576], [0.311, 5.235, 11.762], [3.619, 1.577, 11.394], [7.386, 6.052, 14.229], [9.667, 4.363, 5.981], [8.791, 8.791, 8.124], [0.062, 4.339, 13.088], [9.619, 6.216, 7.644], [8.195, 3.984, 6.601], [4.004, 5.453, 10.11], [8.882, 0.385, 5.029], [7.023, 5.058, 6.245], [9.986, 4.51, 10.519], [2.601, 3.229, 5.765], [2.654, 0.578, 12.251], [7.839, 3.123, 10.741], [2.325, 1.642, 5.866], [2.656, 3.85, 15.136], [7.65, 1.052, 5.875], [8.489, 6.952, 14.987], [9.894, 7.629, 8.38], [7.045, 6.342, 12.666], [5.708, 5.776, 6.833], [1.197, 8.036, 6.105], [10.284, 9.408, 11.674], [0.794, 8.129, 7.702], [0.125, 5.529, 6.55], [5.707, 7.365, 10.539], [8.999, 10.402, 8.13], [2.305, 1.253, 7.469], [3.978, 5.992, 16.706], [0.942, 1.291, 5.123], [7.701, 0.554, 7.427], [5.988, 5.991, 8.421], [3.509, 1.893, 8.375], [8.023, 0.21, 12.001], [8.153, 8.085, 11.187], [3.349, 4.733, 11.411], [0.524, 9.231, 5.252], [7.124, 6.826, 11.136], [7.667, 0.283, 13.562], [4.264, 4.995, 12.707], [8.339, 3.732, 8.198], [2.373, 8.031, 14.556], [3.242, 3.494, 8.385], [4.696, 9.592, 6.941], [5.389, 7.23, 6.171], [7.774, 2.646, 5.822], [4.857, 0.524, 6.24], [4.173, 8.086, 6.849], [7.78, 5.703, 10.164], [3.883, 7.493, 8.343], [3.593, 0.827, 5.256], [8.456, 4.248, 9.804], [5.922, 6.224, 15.0], [9.752, 7.907, 11.318], [1.544, 5.079, 7.21], [6.196, 0.616, 5.342], [10.291, 1.425, 11.891], [3.153, 3.13, 11.336], [10.322, 7.452, 9.895], [0.556, 6.672, 5.484], [9.232, 0.38, 9.639], [1.866, 5.392, 11.451], [10.387, 0.167, 5.609], [2.803, 8.039, 5.988], [2.924, 4.26, 6.98], [9.449, 0.26, 11.208], [10.269, 0.291, 7.22], [2.3, 8.27, 16.192], [8.326, 0.684, 20.09], [5.882, 4.55, 21.147], [2.365, 2.69, 20.283], [1.607, 6.296, 22.124], [7.431, 6.32, 18.621], [1.272, 2.562, 16.71], [2.3, 6.349, 17.746], [5.899, 6.478, 17.18], [3.389, 2.215, 16.2], [5.056, 3.321, 15.564], [8.373, 8.415, 20.063], [9.292, 1.047, 21.902], [0.688, 6.117, 16.588], [7.392, 1.861, 13.887], [5.88, 1.049, 21.154], [8.078, 2.797, 22.248], [2.937, 8.048, 22.085], [6.77, 6.302, 20.529], [4.975, 1.31, 12.257], [7.407, 2.871, 18.696], [1.608, 9.793, 22.127], [3.879, 8.086, 20.258], [6.771, 2.798, 20.529], [1.12, 2.865, 18.652], [8.076, 6.292, 22.244], [0.673, 10.294, 16.173], [0.047, 1.03, 18.476], [6.969, 4.774, 16.784], [2.574, 6.462, 14.322], [9.294, 4.548, 21.889], [8.738, 10.207, 14.682], [7.066, 3.103, 15.622], [2.933, 1.045, 22.075], [10.356, 2.79, 21.185], [2.766, 1.067, 14.777], [6.771, 9.799, 20.532], [8.217, 4.614, 20.266], [2.483, 6.342, 20.221], [8.076, 9.793, 22.254], [10.355, 6.295, 21.188], [10.354, 9.793, 21.197], [5.88, 8.049, 21.156], [0.568, 4.543, 22.961], [3.843, 4.545, 20.2], [3.895, 1.017, 20.193], [6.759, 10.02, 16.077], [8.446, 4.453, 18.205], [4.069, 5.179, 14.652], [3.559, 8.897, 13.889], [9.293, 8.048, 21.897], [9.57, 9.8, 18.972], [2.935, 4.549, 22.073], [3.163, 8.124, 18.389], [9.142, 3.358, 16.499], [2.438, 9.832, 20.235], [7.608, 1.331, 16.497], [7.791, 4.438, 14.198], [4.348, 0.187, 13.813], [4.954, 9.823, 19.583], [0.567, 1.048, 22.971], [9.728, 1.258, 16.307], [5.013, 0.579, 15.836], [4.921, 6.271, 19.4], [10.391, 4.31, 18.726], [1.606, 2.794, 22.122], [0.566, 8.042, 22.969], [8.641, 9.634, 17.253], [2.051, 9.72, 17.657], [2.691, 4.404, 18.418], [10.27, 2.001, 14.548], [4.8, 2.795, 19.679], [0.942, 0.332, 13.586], [3.046, 1.06, 18.066], [10.198, 6.685, 12.248], [6.116, 8.413, 16.98], [8.851, 3.007, 12.604], [0.908, 8.573, 14.087], [0.503, 8.595, 18.305], [10.119, 8.148, 15.891], [6.36, 9.893, 13.996], [0.496, 4.197, 15.271]]}, "structure_after_r2SCAN": {"cell_angstrom": [10.5, 10.5, 28.0], "elements": "O O Si O Si Si Si O O O O Si O O O O O O O Si O Si O Si O Si Si O O Si O Si O O O O O Si O O Si O Si Si O O Si O O O O Si Si O O O Si O Si O O O O O O O O Si O Si Si O O O O O Hf O O Hf Hf Hf O O Hf O O O O O Hf O O Hf Hf Hf Hf O O O O O Hf O Hf O O O Hf O O O O O O O Hf Hf Hf Hf Hf O Hf Hf O O O O O O Hf O O Hf O O O Hf O O Hf O O O Ho O O O Ho O O Ho O Ho", "tags": "1010111001001001011010101001001001000011101110100000010011100111011000101121211111112112222112121211112112212112222211111121211111112111122111111111111111", "positions_angstrom": [[3.574, 1.206, 9.825], [4.858, 1.587, 7.498], [4.789, 6.589, 9.363], [4.294, 5.002, 6.576], [0.151, 5.264, 11.758], [3.366, 1.647, 11.377], [7.062, 6.106, 14.234], [9.667, 4.363, 5.981], [8.791, 8.791, 8.124], [-0.144, 4.369, 13.08], [9.619, 6.216, 7.644], [8.195, 3.984, 6.601], [3.91, 5.46, 10.097], [8.882, 0.385, 5.029], [7.023, 5.058, 6.245], [9.877, 4.531, 10.502], [2.601, 3.229, 5.765], [2.358, 0.675, 12.222], [7.754, 3.076, 10.717], [2.325, 1.642, 5.866], [2.239, 3.966, 15.199], [7.65, 1.052, 5.875], [8.091, 7.011, 15.082], [9.894, 7.629, 8.38], [6.854, 6.467, 12.678], [5.708, 5.776, 6.833], [1.197, 8.036, 6.105], [10.084, 9.456, 11.699], [0.794, 8.129, 7.702], [0.125, 5.529, 6.55], [5.602, 7.372, 10.527], [8.999, 10.402, 8.13], [2.305, 1.253, 7.469], [3.594, 6.063, 16.674], [0.942, 1.291, 5.123], [7.701, 0.554, 7.427], [5.988, 5.991, 8.421], [3.509, 1.893, 8.375], [7.756, 0.187, 11.961], [8.04, 8.09, 11.094], [3.159, 4.771, 11.36], [0.524, 9.231, 5.252], [7.008, 6.84, 11.126], [7.329, 0.332, 13.502], [4.005, 4.978, 12.716], [8.339, 3.732, 8.198], [1.946, 8.097, 14.546], [3.242, 3.494, 8.385], [4.696, 9.592, 6.941], [5.389, 7.23, 6.171], [7.774, 2.646, 5.822], [4.857, 0.524, 6.24], [4.173, 8.086, 6.849], [7.648, 5.646, 10.242], [3.883, 7.493, 8.343], [3.593, 0.827, 5.256], [8.366, 4.223, 9.806], [5.555, 6.264, 14.936], [9.63, 7.939, 11.299], [1.544, 5.079, 7.21], [6.196, 0.616, 5.342], [9.999, 1.45, 11.962], [2.88, 3.185, 11.249], [10.294, 7.496, 9.911], [0.556, 6.672, 5.484], [9.152, 0.404, 9.64], [1.698, 5.472, 11.42], [10.387, 0.167, 5.609], [2.803, 8.039, 5.988], [2.924, 4.26, 6.98], [9.211, 0.283, 11.218], [10.269, 0.291, 7.22], [1.842, 8.293, 16.192], [7.804, 0.748, 20.069], [5.36, 4.609, 21.126], [1.855, 2.759, 20.272], [1.086, 6.355, 22.103], [6.926, 6.361, 18.606], [0.82, 2.619, 16.693], [1.878, 6.406, 17.668], [5.508, 6.55, 17.085], [2.975, 2.307, 16.202], [4.653, 3.371, 15.527], [7.858, 8.475, 20.037], [8.771, 1.106, 21.88], [0.264, 6.169, 16.53], [7.102, 1.922, 13.816], [5.359, 1.108, 21.133], [7.557, 2.856, 22.227], [2.415, 8.107, 22.064], [6.248, 6.361, 20.508], [4.677, 1.445, 12.319], [6.887, 2.928, 18.671], [1.086, 9.852, 22.106], [3.369, 8.13, 20.251], [6.249, 2.857, 20.508], [0.645, 2.934, 18.624], [7.555, 6.351, 22.223], [0.286, 10.37, 16.138], [-0.436, 1.09, 18.461], [6.555, 4.817, 16.724], [2.249, 6.556, 14.261], [8.772, 4.607, 21.868], [8.358, 10.256, 14.663], [6.677, 3.153, 15.548], [2.411, 1.104, 22.054], [9.834, 2.848, 21.164], [2.381, 1.209, 14.749], [6.249, 9.858, 20.511], [7.698, 4.664, 20.248], [1.96, 6.388, 20.218], [7.554, 9.852, 22.234], [9.833, 6.354, 21.167], [9.833, 9.852, 21.176], [5.358, 8.108, 21.135], [0.046, 4.602, 22.94], [3.333, 4.612, 20.189], [3.378, 1.082, 20.178], [6.371, 10.084, 16.018], [7.963, 4.489, 18.191], [3.685, 5.227, 14.628], [3.08, 9.049, 13.914], [8.771, 8.107, 21.876], [9.072, 9.87, 18.948], [2.413, 4.608, 22.052], [2.668, 8.172, 18.386], [8.713, 3.397, 16.493], [1.908, 9.896, 20.213], [7.19, 1.398, 16.436], [7.502, 4.504, 14.185], [3.976, 0.291, 13.812], [4.431, 9.878, 19.576], [0.045, 1.107, 22.95], [9.32, 1.317, 16.266], [4.614, 0.634, 15.816], [4.398, 6.339, 19.427], [9.903, 4.36, 18.73], [1.085, 2.854, 22.101], [0.044, 8.101, 22.948], [8.209, 9.709, 17.207], [1.585, 9.777, 17.658], [2.226, 4.458, 18.375], [9.908, 2.066, 14.529], [4.286, 2.856, 19.665], [0.637, 0.377, 13.589], [2.574, 1.119, 18.059], [10.016, 6.705, 12.242], [5.702, 8.485, 16.932], [8.628, 3.06, 12.632], [0.472, 8.625, 14.101], [0.006, 8.678, 18.269], [9.717, 8.231, 15.893], [5.986, 9.989, 13.941], [0.078, 4.243, 15.279]]}, "notes_on_the_results": {"known_limit": "Where our DFT code holds a lanthanide's 4f shell in the core, it uses pslibrary's PAW files with an added f projector. That projector was set by agreement with VASP, so a repeat in VASP isn't wholly independent. "}, "run_times": ["melt and quench of 2 cells with the learned potential PET-MAD, 64 runs (154 atoms): 1,901 to 5,498 s each on 4 vCPUs (AMD EPYC, Intel Xeon).", "r²SCAN relaxation in our DFT code, 128 runs (154 atoms): 103 to 530 s each on 16 vCPUs (AMD EPYC, Intel Xeon).", "HSE06 single point in our DFT code, 4 runs (154 atoms): 610 to 1,066 s each on 16 vCPUs (AMD EPYC, Intel Xeon)."]}